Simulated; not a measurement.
{"material": "amorphous LaAlO₃", "defect": "B in place of Al", "method": "These results are calculated by density functional theory, in the hybrid HSE06 unless a key names another functional. The film is modelled by 6 periodic cells, with no surface, which were chosen from 8 for a low energy and a wide gap. First the learned potential PET-MAD-S 1.6 quenched them from the melt at about 60 K/ps, with springs to keep hot anions from pairing. r²SCAN then aged each by keeping whichever of over 100 local disturbances lowered it, and r²SCAN+rVV10 relaxed it to zero stress. Plain r²SCAN then relaxed its atoms once more. Each site is a random Al atom of a cell. The film only relaxes about the defect, and isn't melted or annealed with it, so an impurity that was there during growth may be bonded otherwise. Our plane-wave PAW DFT code relaxed each charge at fixed volume and spin, first in r²SCAN (500 eV) from distorted starts and from the neighbouring charges' structures, and then in HSE06 (450 eV) from the best of those, at the k-point (¼, ¼, ¼), with Γ too for the band edges. Spin–orbit coupling and zero-point motion are left out. Charged cells have Kumagai and Oba's correction, and vertical levels that of Gake et al., both in our own code, with the film's dielectric constants from perturbation theory in r²SCAN, at Γ in one to three of its cells.", "known_error": "In our tests, mostly on vacancies, H and main-group guests in oxides and nitrides, a site's thermodynamic level in HSE06 moved by 0.05 eV in VASP at the same structures (root mean square), by 0.2 in a cell four times as large, and by 0.2 with 60% more starts, which moved a mean of six sites by 0.1. Most hardly moved, and a few by 1 eV or more. Those starts moved HSE06's vertical levels by 0.4 eV, and formation energies in both HSE06 and r²SCAN by 0.2, apart from two sites in Si₃N₄. Where we compared them, HSE06's gaps of such cells lay from about 1.5 eV under measured ones (SiO₂ and AlN) to about 1 over (Nb₂O₅), so whether a level near an edge is in a real film's gap isn't settled.", "check_against_measurements": "In HSE06, eleven vertical levels in amorphous oxides were 0.9 eV from measured absorption, photoemission and detrapping energies (root mean square), which misses our bar of 0.6, though an absorption also has the attraction that these leave out. The error in a change was 1.2 eV, against 2.1 for predicting none. HSE06's thermodynamic levels in two silicate glasses failed against redox potentials in melts: under 80% of pairs were in order, and changes were worse than predicting none. A melt compensates each charge and these cells don't, and the errors follow the defect's charge, by about 1 eV for each unit.", "definitions": "A level is the Fermi level at which two relaxed charges are equal in energy, whatever barrier lies between them. A vertical level keeps the atoms of its first charge, and has no attraction between electron and hole. Each method's edges are its own highest filled and lowest empty levels of the same cell with nothing added. They can be tail states, and they and the film's own traps can lie on the miscoordinated atoms that a fast quench leaves. U is the level at which a charge gains an electron less that at which it loses one. It is given only at sites where every carrier is on or beside the defect, and the spin on the B changes in both steps with no bond between anions made or broken, so its mean needn't be the difference of the mean levels. A carrier counts as spread if under about half of it lies in a sphere of 15 atoms' volume. So small a cell can't hold a shallow, hydrogen-like state. A state with no unpaired electron is spin-restricted. Each method has its own state of each charge, which is the lowest that it found, except that one with a spread carrier has to be 0.7 eV lower to count, and one with a carrier trapped elsewhere 0.5 eV. Charges that weren't tried can be lower, as the film itself can trap further carriers. A bond is any contact within 0.45 Å of the covalent radii's sum that no third atom bridges at over 80°. Formation energies have the Fermi level at the method's own valence edge, and exchange atoms with α-rhombohedral B and fcc Al. They leave out what the glass itself gained, where undoing the defect shows a gain. If the B held all the change, its formal valence would be the charge plus 3.", "charges_tried": ["+1", "0", "−1"], "sites": 6, "levels": [{"charges": "+1/0", "above_valence_edge_in_hse06_ev": {"mean": 0.68, "standard_deviation": 0.25, "sites": 6}, "below_conduction_edge_in_hse06_ev": {"mean": 4.58, "standard_deviation": 0.29, "sites": 6}, "above_valence_edge_by_site_in_hse06_ev": [0.44, 0.67, 0.7, 0.44, 0.73, 1.12], "above_valence_edge_where_all_carriers_are_on_or_beside_the_defect_in_hse06_ev": {"mean": 0.57, "standard_deviation": 0.15, "sites": 4}, "above_valence_edge_in_r2scan_ev": {"mean": 0.02, "standard_deviation": 0.22, "sites": 6}, "notes_on_hse06": ["At 4 of the 6 sites the spin changes on the atoms beside the B, and hardly on the B itself.", "At 2 of the 6 sites a carrier lies mainly on the film's atoms beyond the defect's first neighbours at charge +1, in a trap that the film has anyway or that the defect made."]}, {"charges": "0/−1", "above_valence_edge_in_hse06_ev": {"mean": 4.96, "standard_deviation": 0.26, "sites": 6}, "below_conduction_edge_in_hse06_ev": {"mean": 0.31, "standard_deviation": 0.26, "sites": 6}, "above_valence_edge_by_site_in_hse06_ev": [4.59, 4.88, 4.99, 5.03, 4.88, 5.37], "above_valence_edge_where_all_carriers_are_on_or_beside_the_defect_in_hse06_ev": {"mean": 5.37, "sites": 1}, "above_valence_edge_in_r2scan_ev": {"mean": 4.11, "standard_deviation": 0.26, "sites": 6}, "notes_on_hse06": ["At 5 of the 6 sites a carrier lies mainly on the film's atoms beyond the defect's first neighbours at charge −1, in a trap that the film has anyway or that the defect made.", "At 1 of the 6 sites it lies above the conduction edge, so charge −1 is at best metastable."]}], "vertical_levels": [{"from_charge": "+1", "to_charge": "0", "above_valence_edge_in_hse06_ev": {"mean": 2.6, "standard_deviation": 0.25, "sites": 4}, "below_conduction_edge_in_hse06_ev": {"mean": 2.67, "standard_deviation": 0.18, "sites": 4}, "above_valence_edge_by_site_in_hse06_ev": [2.35, 2.61, null, 2.94, 2.5, null], "notes_on_hse06": ["At 2 of the 6 sites there is no value, as a carrier lay away from the defect, the orbital nearest the gap wasn't the defect's, the changed state wasn't found on it, or a calculation failed. The mean leaves such sites out."]}], "states_in_hse06": [{"charge": "+1", "sites_by_where_its_carriers_lie": {"on or beside the defect": 4, "some trapped elsewhere in the film": 2}, "sites_where_it_is_the_lowest_of_the_charges_tried_somewhere_in_the_gap": 6, "sites_by_unpaired_electrons": {"1": 6}, "sites_by_element_with_most_spin": {"O": 6}, "the_guests_spin_and_bonds_are_of": "the 4 of these sites with no carrier elsewhere", "spin_on_the_added_B_where_the_state_has_unpaired_electrons": {"mean": -0.01, "standard_deviation": 0.01, "sites": 4}, "bonds_of_the_added_B": {"O": {"mean_number": 3.8, "mean_length_angstrom": 1.46}}, "formation_energy_in_r2scan_ev": {"mean": 1.35, "standard_deviation": 0.68, "sites": 6}}, {"charge": "0", "sites_where_it_is_the_lowest_of_the_charges_tried_somewhere_in_the_gap": 6, "sites_by_unpaired_electrons": {"0": 6}, "bonds_of_the_added_B": {"O": {"mean_number": 3.5, "mean_length_angstrom": 1.44}}, "formation_energy_in_r2scan_ev": {"mean": 1.38, "standard_deviation": 0.55, "sites": 6}}, {"charge": "−1", "sites_by_where_its_carriers_lie": {"some trapped elsewhere in the film": 5, "on or beside the defect": 1}, "sites_where_it_is_the_lowest_of_the_charges_tried_somewhere_in_the_gap": 5, "sites_by_unpaired_electrons": {"1": 6}, "sites_by_element_with_most_spin": {"La": 5, "B": 1}, "the_guests_spin_and_bonds_are_of": "the 1 of these sites with no carrier elsewhere", "spin_on_the_added_B_where_the_state_has_unpaired_electrons": {"mean": 0.24, "sites": 1}, "bonds_of_the_added_B": {"O": {"mean_number": 3.0, "mean_length_angstrom": 1.41}}, "formation_energy_in_r2scan_ev": {"mean": 5.49, "standard_deviation": 0.41, "sites": 6}}], "film": {"cells": 6, "atoms_in_a_cell": {"Al": 21, "La": 21, "O": 63}, "atoms_of_all_its_cells_by_number_of_bonds_in_r2scan": {"Al": {"4": 109, "5": 17}, "La": {"5": 3, "6": 33, "7": 62, "8": 23, "9": 5}, "O": {"3": 127, "4": 239, "5": 12}}, "density_in_r2scan_rvv10_g_per_cm3": 4.96, "static_dielectric_constant_in_r2scan": 16.1, "electronic_dielectric_constant_in_r2scan": 3.51, "gap_in_hse06_ev": 5.27, "gap_in_r2scan_ev": 4.18, "cells_found_to_trap_one_hole_stably_with_nothing_added_in_hse06": "6 of 6", "level_of_that_hole_above_valence_edge_in_hse06_ev": {"mean": 0.91, "standard_deviation": 0.12, "sites": 6}, "cells_found_to_trap_one_electron_stably_with_nothing_added_in_hse06": "6 of 6", "level_of_that_electron_above_valence_edge_in_hse06_ev": {"mean": 4.81, "standard_deviation": 0.15, "sites": 6}}, "run_times": ["a batch of r²SCAN relaxations in our DFT code, 91 runs (105 atoms): 17 to 1,261 s each on 16 vCPUs (AMD EPYC).", "a batch of r²SCAN single points in our DFT code, 6 runs (105 atoms): 11 to 14 s each on 16 vCPUs (AMD EPYC).", "a batch of HSE06 relaxations in our DFT code, 34 runs (105 atoms): 111 to 2,882 s each on 16 vCPUs (AMD EPYC, Intel Xeon).", "a batch of HSE06 single points in our DFT code, 10 runs (105 atoms): 31 to 124 s each on 16 vCPUs (AMD EPYC)."]}